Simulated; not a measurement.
{"formula": "Na2UGeO6", "space_group": "P4_2/m", "property": "refractive index and optical absorption", "method": {"name": "r²SCAN by independent particles, moved to HSE06's gap, without excitons, local fields, phonons or spin–orbit coupling", "program": "dft", "known_error": "In our tests on 54 crystals with direct gaps over 1.2 eV, it missed the refractive index measured below the gap by 3% on average, while Abbe numbers were about a quarter too high, and absorption near the edge was often only half the measured."}, "notes": ["With an empty 5f shell, the real absorption can begin far under HSE06's gap. UO₃'s begins about 1 eV under it (Wei et al., Chem. Sci. 16, 6744, 2025), and uranyl salts absorb from 2.5 eV (Skrodzki et al., Sci. Rep. 8, 11629, 2018), though our HSE06 gives UO₂F₂ a gap of 5.0 eV. If p, d or f levels of uranium form a band edge, spin–orbit coupling mixes them, which can brighten a weak or forbidden transition, though not one that parity forbids. r²SCAN misplaces the f levels of uranium, so the transitions from or to them are unreliable.", "The onsets share the error of HSE06's gap.", "Coordinates of k are in the reciprocal axes of the conventional cell.", "The remaining notes are on the crystal's structure and ground state.", "Where empty 5f levels set the gap, that in r²SCAN can be far narrower than a hybrid functional's, and we haven't tested it against measurement.", "With spin–orbit coupling a gap in r²SCAN is usually too narrow, so it needn't be nearer the real one than the gap without."], "caution": "Some of these results are doubtful; see the notes after them.", "values": {"refractive_index_at_long_wavelengths": 1.78, "electronic_permittivity": 3.18, "refractive_index_at_589_nm": 1.81, "refractive_index_at_589_nm_by_polarisation": {"across c": 1.83, "along c": 1.77}, "birefringence_at_long_wavelengths": 0.068, "birefringence_at_589_nm": 0.066, "abbe_number": 36, "onset_of_direct_absorption_at_1_per_μm_eV": 4.49, "onset_above_band_gap_eV": 0.05, "onset_of_direct_absorption_at_10_per_μm_eV": 5.37, "direct_absorption_at_589_nm_per_μm": 0, "efficiency_of_an_ideal_solar_cell_0.5_μm_thick_by_direct_absorption_percent": 0.0}, "structure": {"cell": {"a": 5.394, "c": 9.616}, "sites": [["Na", "2c", 0, 0.5, 0], ["Na", "2e", 0, 0, 0.25], ["U", "2d", 0, 0.5, 0.5], ["Ge", "2f", 0.5, 0.5, 0.25], ["O", "4j", 0.2002, 0.1595, 0], ["O", "8k", 0.2698, 0.341, 0.345]], "relaxed_in": "r²SCAN", "starting_structure": "a calculated one from the Open Quantum Materials Database"}, "ground_state": {"method": "r²SCAN", "program": "dft", "energy_above_hull_meV_per_atom": 0, "magnetic_order": "none"}, "notes_on_the_results": {"notes": ["Every transition is moved up by 1.76 eV, which makes the least direct gap 4.47 eV, as in HSE06. The band gap in HSE06 is 4.43 eV, and without phonons nothing is absorbed between the two.", "The transition across r²SCAN's least direct gap, at a point near k = (0.21, 0.08, 0.5), is weak: its Kane energy 2|p|²/m is 0.01 eV, as a mean over polarisations (0.01 across c and 0.02 along c). That is summed over the 2 transitions within about 0.03 eV of the lowest. No transition at that point up to 3.0 eV higher has a mean Kane energy of 1 eV.", "The polarisations' onsets lie close together: their spread, from where one reaches 1 per μm to where all do, is 0.02 eV.", "Up to 11 eV, the mean ε₂, smoothed by 0.1 eV, has 5 peaks, of which the lowest in energy and the most prominent are 2.7 at 5.7 eV, 1.9 at 7.3 eV, 2.3 at 7.8 eV and 2.9 at 9.1 eV.", "Spin–orbit coupling, which is left out, narrows the least direct gap by 0.29 eV, and may move the onsets by as much.", "A uranyl group also absorbs light from about 2.5 eV (Skrodzki et al., 2018, Sci. Rep. 8, 11629), by an excitation within the group, which a band gap leaves out."]}, "run_times": {"this_property": ["HSE06 single point with band energies (20 atoms, 54 k-points, bands at 5 k-points): 83 s on 16 vCPUs (AMD EPYC).", "r²SCAN single point with independent-particle optics (20 atoms, 64 k-points, 167 bands, k·p interpolation between the k-points): 61 s on 4 vCPUs (AMD EPYC).", "r²SCAN single point with independent-particle optics (20 atoms, 64 k-points, 1 k-point for the optics, 56 empty bands): 21 s on 4 vCPUs (AMD EPYC).", "Together these used 28 vCPU-minutes."]}}